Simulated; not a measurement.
{"formula": "Zr6C2N", "space_group": "P4_2/mnm", "property": "Bader charges", "method": {"name": "r²SCAN, with Bader's analysis of the density", "program": "our DFT code", "known_error": "In our tests on over 100 crystals, our DFT code's and VASP's mean charges of an element differed by 0.01 e in the median, and by about 0.3 e at most, in perchlorates, where our DFT code's match a calculation with all the electrons."}, "notes": ["Sites are numbered by element in the order of the structure's list, and are given only where an element's atoms differ by 0.05 e or more.", "A Bader charge is not an oxidation state: in a salt it's usually smaller, and in an alloy it also counts how the atoms share the space.", "Our own script averages the atoms' charges, and gives any maximum of the density on a bond between two like atoms of a non-metal or metalloid to those atoms.", "Electrons between the atoms, as in an electride, count as an atom's unless the density has a maximum there."], "values": {"mean_charges_e": {"Zr": 1.14, "C": -2.41, "N": -2.03}, "charges_of_unlike_sites_e": {"Zr1": 1.06, "Zr2": 1.18}, "mean_basin_volumes_Å3": {"Zr": 17.7, "C": 15.9, "N": 13.1}}, "structure": {"cell": {"a": 5.473, "c": 10.111}, "sites": [["Zr", "4f", 0.2971, 0.2971, 0], ["Zr", "8j", 0.2981, 0.2981, 0.3357], ["C", "4e", 0, 0, 0.3325], ["N", "2a", 0, 0, 0]], "relaxed_in": "r²SCAN", "starting_structure": "a calculated one from the Alexandria database"}, "ground_state": {"method": "r²SCAN", "program": "our DFT code", "energy_above_hull_meV_per_atom": 52, "magnetic_order": "none"}, "run_times": {"this_property": ["Our DFT code, r²SCAN single point with Bader charges (18 atoms, 294 k-points): 63 s on 4 vCPUs (AMD EPYC)."]}}